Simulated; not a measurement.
{"formula": "NaLi3Pa2S6", "space_group": "C2/m", "property": "orbital make-up of the electronic states", "method": {"name": "r²SCAN, with Löwdin's projections of the states", "program": "our DFT code", "known_error": "In our tests on 61 crystals, our DFT code and VASP agreed within 0.05 eV on a centre and 1 point on a share nine times in ten, but another choice of orbitals often changes a share by 10 to 60% of itself, and typically moves a centre by 0.1 eV, or by 0.3 for an early metal's d and 0.7 for a metal's p."}, "notes": ["Our DFT code projects the states on free atoms' orbitals, made orthogonal by Löwdin's method, and our own script averages over energy, so counts and shares are approximate.", "A shell's centre is the mean energy of the middle 80% of its filled states, over all its element's atoms, and its marks are the means around their 10% and 90% points. Its count includes its share of the bonds, so a formally empty shell has one too.", "Energies are from the Fermi level, and states are counted down to −12 eV, or −17 for Pa 6d and S 3p. A shell may have gaps between its marks, so its centre is a mean and needn't be a level. Weight in a distant band can pull a mark far out, and the centre too.", "In reality the 5f states of Pa are much changed by spin–orbit coupling and by correlation, which are left out, so their figures are only a rough guide.", "Densities of states are of both spins, and are converged to about 5%, except beside narrow peaks and in dips. Those at the Fermi level are averaged over about 0.1 eV, so beside a steep edge they take in its tail.", "The rest of the states lies in shells that aren't named, such as most elements' outer s, or in no orbital, as between the atoms. Most metals' empty p shells aren't projected on, so their neighbours' counts and shares take in part of that weight.", "The d shell of Pa is wide enough to take in part of the neighbours' states, so its weight in the filled states and at the Fermi level can be too high.", "The remaining notes are on the crystal's structure and ground state.", "Few compounds of Pa have been made, so a missing competing phase is likelier than usual.", "A partly filled 5f shell has several states in r²SCAN, and a calculation can end in one that is up to 0.1 eV per atom above the lowest, with another gap and another ranking of the magnetic orders.", "r²SCAN puts the filled 5f levels of protactinium too high and the empty ones too low, which can close a gap.", "The ground state's two gaps alone don't show whether spin–orbit coupling has inverted the bands.", "r²SCAN can give a metal moments that are too large, or that the real one lacks, and can choose the wrong order."], "caution": "The crystal's structure or ground state is in some doubt; see the notes after the results.", "values": {"filled_shells": {"Pa 6d": {"electrons_per_atom": 2.6, "centre_eV": null, "lower_mark_eV": null, "upper_mark_eV": -2.2}, "Pa 5f": {"electrons_per_atom": 1.7, "centre_eV": -1.95, "lower_mark_eV": -4.1, "upper_mark_eV": -0.3}, "S 3p": {"electrons_per_atom": 4.7, "centre_eV": -3.73, "lower_mark_eV": -5.2, "upper_mark_eV": -2.5}}, "states_at_the_fermi_level_per_eV_per_atom": 0.18, "mean_states_per_eV_per_atom_in_ranges_from_the_fermi_level": {"−1.5 to 0 eV": 0.11, "−0.3 to 0 eV": 0.18, "0 to 0.3 eV": 0.43, "0 to 1.5 eV": 1.32}, "shares_at_the_fermi_level_percent": {"Pa 5f": 70, "Pa 6d": 20, "S 3p": 5, "the rest": 5}, "states_at_the_fermi_level_per_eV_per_atom_of_its_element": {"Pa 6d": 0.22, "Pa 5f": 0.76, "S 3p": 0.017}}, "structure": {"cell": {"a": 16.627, "b": 3.896, "c": 7.852, "beta": 101.6}, "sites": [["Na", "2a", 0, 0, 0], ["Li", "2c", 0, 0, 0.5], ["Li", "4i", 0.3392, 0, 0.1601], ["Pa", "4i", 0.3418, 0, 0.6798], ["S", "4i", 0.1713, 0, 0.5775], ["S", "4i", 0.1728, 0, 0.086], ["S", "4i", 0.4998, 0, 0.7339]], "relaxed_in": "r²SCAN", "starting_structure": "a calculated one from the Alexandria database"}, "ground_state": {"method": "r²SCAN", "program": "our DFT code", "energy_above_hull_meV_per_atom": 45, "magnetic_order": "antiferromagnetic", "kind_of_order_is_decided_in_this_method": false}, "notes_on_the_results": {"notes": ["Part of Pa 6d lies far down, among the s bands, which pull its lower mark down to −13.6 eV, and can pull its centre too, which comes out at −5.57 eV, so neither is given as a value.", "Within 1.5 eV of the Fermi level the density of states, per eV and atom and averaged over about 0.1 eV, is highest (1.92) at +1.00 eV. Unaveraged, it is under 0.002, as in a gap or a very light band, from about −2.07 to −0.57 eV.", "The remaining notes are on the crystal's structure and ground state.", "The ground state's moments on protactinium are the spins alone, without the orbital moments that spin–orbit coupling brings. The real moments on protactinium, and their order, may be quite different, or they may vanish.", "The magnetic order is undecided, since the lowest states are too close to rank with confidence.", "The ground state's bands, in r²SCAN, touch or overlap only slightly, and that functional can close a real gap."]}, "run_times": {"this_property": ["Our DFT code, r²SCAN single point with density of states (24 atoms, 243 k-points, 1,445-point k-mesh for the density of states, spin-polarised): 6.2 min on 16 vCPUs (Intel Xeon)."]}}